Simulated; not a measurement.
{"formula": "ZrTi2Ru3", "space_group": "P4/mmm", "property": "electric field gradients and quadrupole couplings", "method": {"name": "r²SCAN", "program": "dft", "known_error": "In our tests on 74 crystals, 83 quadrupole couplings of various elements lay typically 10% from the measured ones, and within 25% four times in five, though small ones can be far off."}, "notes": ["The gradients are for atoms at rest. Vzz is the tensor's principal value of largest size. A coupling is the size of eQVzz/h, for the isotope's tabulated quadrupole moment Q (Stone, IAEA, INDC(NDS)-0833, 2021). A site's number counts its element's sites in the structure's order."], "caution": "Some of these results are doubtful; see the notes after them.", "structure": {"cell": {"a": 3.13, "c": 9.422}, "sites": [["Zr", "1a", 0, 0, 0], ["Ti", "2g", 0, 0, 0.3388], ["Ru", "1d", 0.5, 0.5, 0.5], ["Ru", "2h", 0.5, 0.5, 0.1796]], "relaxed_in": "r²SCAN", "starting_structure": "a calculated one from the Alexandria database"}, "values": {"sites": {"Zr": {"Vzz_1e21_V_per_m2": null}, "Ti": {"Vzz_1e21_V_per_m2": -0.41, "asymmetry": 0.0, "Vzz_axis": "along c", "isotope": "49Ti", "quadrupole_coupling_size_MHz": 2.44, "highest_NQR_line_MHz": 0.522}, "Ru1": {"Vzz_1e21_V_per_m2": -2.39, "asymmetry": 0.0, "isotope": "101Ru", "quadrupole_coupling_size_MHz": 26.6, "highest_NQR_line_MHz": 7.97}, "Ru2": {"Vzz_1e21_V_per_m2": 1.64, "asymmetry": 0.0, "isotope": "101Ru", "quadrupole_coupling_size_MHz": 18.2, "highest_NQR_line_MHz": 5.46}}}, "ground_state": {"method": "r²SCAN", "program": "dft", "energy_above_hull_meV_per_atom": 38, "magnetic_order": "none"}, "notes_on_the_results": {"notes": ["In 10²¹ V/m², Vzz comes out as +0.02 (asymmetry 0.00) at Zr. That isn't given as a value, since it changes much with the k-points.", "At Ti, a coarser mesh of k-points changes the gradient by 6%.", "At Ru1 and Ru2, a coarser mesh of k-points may change the gradient by up to a quarter, or by 0.04 × 10²¹ V/m² where it is small."]}, "run_times": {"this_property": ["r²SCAN single point with electric field gradients (6 atoms, 4,056 k-points): 9 s on 16 vCPUs (AMD EPYC).", "r²SCAN single point with electric field gradients (6 atoms, 2,000 k-points): 20 s on 4 vCPUs (AMD EPYC).", "Together these used 3.7 vCPU-minutes."]}}